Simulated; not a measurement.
{"formula": "Ag3IF3", "space_group": "C2/m", "property": "optical response and colour of a metal", "method": {"name": "r²SCAN", "program": "dft", "known_error": "In our tests on 21 metals, its reflectance near 633 nm missed the measured one by 4 percentage points in the median, but by 19 to 28 in copper, TiN and AuAl₂, and in an earlier test by 38 in VN."}, "notes": ["The spectrum is that of independent particles, without local fields or spin–orbit coupling. The free electrons' damping isn't calculated, but taken as 0.1 eV. The transitions between bands are smeared by 0.1 eV, and their lifetimes, which would smooth peaks and dips, are left out.", "A reflectance is a flat surface's at normal incidence, and the colour is that of its mirror reflection in daylight. They and ε are means over polarisations. The film is free-standing and has that mean ε, and the sunlight is AM1.5G. The sphere is far smaller than the wavelength, and a value for a range is a mean over photon energy. The dip is the lowest clear local minimum from 390 to 750 nm, and its place is only rough.", "r²SCAN puts the filled d bands of Ag too high, so any transitions from them begin too low, in a true metal by some tenths of an eV.", "The lowest plasmon is taken as the first energy at which ε₁ rises through zero with an ε₂ under 2, or under 5 if that zero is sharp. The strongest peak of energy loss can lie far higher."], "caution": "The crystal's structure or ground state is in some doubt; see the notes after the results.", "values": {"unscreened_plasma_energy_of_free_electrons_eV": 2.11, "least_unscreened_plasma_energy_over_polarisations_eV": 0.29, "polarisation_of_plasmon_and_onset": "in the direction in which the crystal conducts best", "lowest_plasmon_eV": 2.27, "interband_onset_eV": null, "width_of_clear_window_above_plasmon_eV": 1.1, "reflectance_percent": {"450 nm": 6, "550 nm": 21, "633 nm": 35, "650 nm": 36}, "permittivity_at_633_nm": {"ε1": 0.21, "ε2": 3.9}, "dip_in_reflectance": {"wavelength_nm": 440, "reflectance_percent": 6}, "interband_ε2": {"0.5 eV": 13, "0.75 eV": 6.1, "1 eV": 3.1, "1.25 eV": 3.6, "1.5 eV": 2.0, "2 eV": 3.3, "3 eV": 0.5, "5 eV": 2.3}, "colour_CIELAB": {"L*": 53, "a*": 17, "b*": 40, "C*": 43}, "sunlight_absorbed_by_an_opaque_piece_percent": 70, "daylight_through_a_10_nm_film_percent": 84, "width_of_hyperbolic_range_eV": 1.21, "absorption_of_a_small_sphere_in_water_um2_per_um3": {"400 to 700 nm": 15, "700 to 1350 nm": 15}, "mean_interband_ε2_from_800_to_2500_nm": 4.8}, "structure": {"cell": {"a": 13.032, "b": 3.828, "c": 11.866, "beta": 115.76}, "sites": [["Ag", "4i", 0.0017, 0, 0.2805], ["Ag", "4i", 0.2382, 0, 0.1238], ["Ag", "4i", 0.2915, 0, 0.3988], ["I", "4i", 0.3804, 0, 0.8008], ["F", "4i", 0.1522, 0, 0.4802], ["F", "4i", 0.1732, 0, 0.9035], ["F", "4i", 0.4231, 0, 0.3188]], "relaxed_in": "r²SCAN", "starting_structure": "a calculated one from the Alexandria database"}, "ground_state": {"method": "r²SCAN", "program": "dft", "energy_above_hull_meV_per_atom": 39, "magnetic_order": "none"}, "notes_on_the_results": {"notes": ["The free electrons' plasma energy is 2.11 eV (3.4 along b, 1.3 along a and 0.3 perpendicular to the ab plane). The plasmon is given for light polarised in the direction in which the crystal conducts best. With the transitions between bands, the lowest plasmon lies at 2.27 eV, where that polarisation's ε₁ rises through zero and ε₂, with the free electrons' part, is 0.69.", "Up to 8 eV, the mean ε₂ of the transitions between bands has a local peak of 4.5 at 1.8 eV. For light polarised in the direction in which the crystal conducts best, the ε₂ of the transitions between bands is already over 1 at 0.3 eV, the lowest energy that is looked at, so no onset is given. But it falls under 1 higher up. Counting only energies below 5 eV, it stays there longest from 2.03 eV, and that stretch ends at 3.37 eV. It stays under 1 from the plasmon up to 3.37 eV, which is a clear window of 1.10 eV.", "At 633 nm, by axis, ε is −1.8 + 1.3i along b, −0.65 + 9.5i at 17° from a and 3.1 + 0.83i at 42° from c. Depending on the polarisation, the reflectance runs from 8 to 55%, a contrast of 47 points.", "Between 0.5 and 5 eV, a small sphere of it in water absorbs with its most prominent peak at 1.61 eV, where its cross-section for each volume is 33 μm² per μm³ and ε is −3.6 + 1.9i for the polarisation that absorbs most. The sphere's plasmon needs ε₁ near −3.5 and a small ε₂.", "From 0.64 eV to 1.85 eV the crystal is hyperbolic: ε₁ is negative for one polarisation and positive for another, and in both larger in size than ε₂. The loss matters least at 1.01 eV, where ε is −15 + 5.4i along b and 4.6 + 1.7i at 55° from a. Its lower end is set by the positive ε₁, and just beyond it ε is 3.6 + 3.8i nearly perpendicular to the ab plane. Its upper end is set by the positive ε₁, and just beyond it ε is 2.9 + 3.2i at 40° from a.", "The remaining notes are on the crystal's structure and ground state.", "The crystal's relaxation began in space group P-1 with 14 atoms in the primitive cell, and ended within 0.03 Å of the higher symmetry of space group C2/m.", "By the formula's charges, there are holes on its Ag or its anions, which r²SCAN may spread too far. So the real crystal may have moments or a gap, as most other salts with such holes do in our calculations."]}, "run_times": {"this_property": ["r²SCAN single point with independent-particle optics (14 atoms, 252 k-points, 174 bands, k·p interpolation between the k-points): 2.2 min on 16 vCPUs (Intel Xeon)."]}}